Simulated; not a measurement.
{"formula": "LiMnPO4", "space_group": "Pnma", "property": "relaxed structure and formation energy", "method": {"name": "r²SCAN+U (U = 1.7 eV on Mn)", "program": "dft", "known_error": "On oxides and halides with a U in our tests, it missed measured formation enthalpies by 0.03 eV per atom and volumes by 1% on average. Its competing phases and elements may have used one too. Put on one zero, their energies agreed within 0.13 meV per atom in nine of ten, but about one magnetic run in fifty ended in another state."}, "notes": ["A learned potential took the relaxation's first steps, and DFT finished it. No distortion of lower symmetry was looked for, except any that an order of spins or orbitals brings, so the crystal may be unstable against one.", "The hull is built from a list of measured and predicted phases of these elements, in the same method. Most of those were relaxed by a learned potential and then loosely by DFT, which in a few left the potential's cell as it was.", "The energies of the metals with a U, and of O₂, F₂ and Cl₂, each have a shift that is fitted to measured formation enthalpies.", "A label such as O1 counts that element's sites, in the structure's order.", "The formation energy is relative to bcc Li, Mn's fitted energy, black P (measured enthalpies usually start from red P or else from white P, which lies higher) and O₂'s fitted energy.", "In our tests on oxides of divalent Mn or Ni, the gap in r²SCAN with a U was mostly too narrow, by up to 1.8 eV.", "r²SCAN+U can choose the wrong magnetic order, or give one to a crystal that really has none."], "structure": {"cell": {"a": 10.44, "b": 6.105, "c": 4.728}, "sites": [["Li", "4a", 0, 0, 0], ["Mn", "4c", 0.2192, 0.25, 0.47], ["P", "4c", 0.4091, 0.25, 0.9087], ["O", "4c", 0.046, 0.25, 0.7141], ["O", "4c", 0.4054, 0.25, 0.2311], ["O", "8d", 0.1603, 0.549, 0.2762]], "relaxed_in": "r²SCAN+U (U = 1.7 eV on Mn)", "before_relaxation": {"source": "a measured one from the Crystallography Open Database", "space_group": "Pnma", "cell": {"a": 10.46, "b": 6.1, "c": 4.744}, "sites": [["Li", "4a", 0, 0, 0], ["Mn", "4c", 0.2183, 0.25, 0.4719], ["P", "4c", 0.4077, 0.25, 0.9081], ["O", "4c", 0.0439, 0.25, 0.7073], ["O", "4c", 0.4032, 0.25, 0.2336], ["O", "8d", 0.1609, 0.5492, 0.2781]]}}, "values": {"formation_energy_eV_per_atom": -2.533, "energy_above_hull_meV_per_atom": 0, "band_gap_eV": 4.3, "gap_is_direct": false, "least_direct_gap_eV": 4.47, "density_g_per_cm3": 3.46, "volume_Å3_per_atom": 10.76, "magnetic_order": "antiferromagnetic", "kind_of_order_is_decided_in_this_method": true, "net_moment_μB_per_formula_unit": 0.0, "dimensions_of_bonding": 3, "is_polar": false, "nearest_neighbours_Å": {"P–O": 1.52, "Li–O": 2.09, "Mn–O": 2.13}, "neighbours": {"Li": "6 O (2 at 2.09, 2 at 2.14 and 2 at 2.22 Å) [LiO₆ octahedron, angles 72 to 108°]", "Mn": "6 O at 2.13 to 2.28 Å [MnO₆ octahedron, angles 65 to 118°]", "P": "4 O (1 at 1.52, 1 at 1.54 and 2 at 1.56 Å)", "O1": "1 P at 1.54 Å, 2 Li at 2.09 Å and 1 Mn at 2.14 Å", "O2": "1 P at 1.52 Å, 2 Li at 2.22 Å and 1 Mn at 2.25 Å", "O3": "1 P at 1.56 Å, 2 Mn at 2.13 and 2.28 Å and 1 Li at 2.14 Å"}, "shortest_distances_of_other_pairs_Å": {"Li–Li": 3.05, "Li–Mn": 3.31, "Mn–Mn": 3.91}, "lowest_mixture_of_other_formulas": [{"formula": "Mn3(PO4)2", "space_group": "P2_1/c", "share_of_atoms": 0.619, "formation_energy_eV_per_atom": -2.431, "structure_is_from": "the Materials Project"}, {"formula": "Li3PO4", "space_group": "Pmn2_1", "share_of_atoms": 0.381, "formation_energy_eV_per_atom": -2.662, "structure_is_from": "the Materials Project"}], "energy_above_that_mixture_meV_per_atom": -14}, "measured": ["Measured at an unlisted temperature: a = 10.460 Å, b = 6.100 Å and c = 4.744 Å (Geller and Durand, Acta Crystallographica, 1960; COD 9011037). The relaxed volume is 0.5% smaller. In the measured cell, the relaxed fractional coordinates put every atom within 0.04 Å of its measured place.", "The measured magnetic order is antiferromagnetic, collinear, at 5 K, by neutron diffraction, on a single crystal (Li et al., arXiv:0904.2580, 2009).", "The measured ordered moment of its Mn atoms is 4.29 μB (quoted by Yiu et al., arXiv:1608.05761, 2016).", "The measured Néel temperature is 33.9 K, by neutron diffraction, on a single crystal (Li et al., arXiv:0904.2580, 2009).", "The measured direction of the moments is along the 10.5 Å axis, at 5 K, by neutron diffraction, on a single crystal (Li et al., arXiv:0904.2580, 2009).", "The measured Weiss temperature is −65 ± 5 K, from the magnetic susceptibility, on a single crystal (Neef et al., arXiv:1702.01138, 2017).", "The measured melting point is 1308 K, by two-colour pyrometry (Neef et al., arXiv:1702.01138, 2017).", "The measured voltage against the metal of its Li atoms is 4.1 V, from open-circuit voltage curves, on a polycrystal (Molenda et al., Materials, 2013).", "A real order can be non-collinear, or repeat over a longer distance than any of the few arrangements that are calculated.", "An ordered moment that is measured by neutrons includes the orbital part, and in an antiferromagnet is lowered by zero-point fluctuations of the spins, while a calculated one is the spin within a sphere.", "Measured: density 3.4 g/cm³ (theoretical (crystallographic) density).", "Measured: density 3.542 g/cm³ (lithiophyllite, X-ray cell).", "Measured: density 3.44 g/cm³ (lithiophilite, olivine type, calculated from X-ray cell).", "Measured: volume 10.81 Å³/atom (diffraction)."], "notes_on_the_results": {"notes": ["Through its 6 O, Li shares edges with 2 Li, 2 Mn and 2 P, and corners with 4 Mn and 2 P. Through its 6 O, Mn shares edges with 2 Li and 1 P, and corners with 4 Li, 4 Mn (Mn–O–Mn 125°) and 4 P. Through its 4 O, P shares edges with 2 Li and 1 Mn, and corners with 2 Li and 4 Mn.", "Another structure of this formula, one from the Materials Project in space group P-1, lies 21 meV per atom above the crystal.", "The relaxed crystal is itself among the listed phases, one from the Materials Project, and the Materials Project or the COD lists a sample in its space group.", "Occupations of the d shells' natural orbitals, out of 1 for each spin, with U = 1.7 eV on Mn: Mn, majority 1.00 × 3, 0.99 × 2 and minority 0.08, 0.07, 0.03, 0.02 × 2.", "The band gap is indirect, from the zone-boundary point k = (0, 0.5, 0) to Γ. The least direct gap lies at Γ. Here k is in the reciprocal axes of the conventional cell."]}, "run_times": {"relaxation_and_ground_state": ["The learned potential PET-OMat, first guess at the structure, which DFT may not use (28 atoms): 9 s on 4 vCPUs (AMD EPYC).", "r²SCAN+U single point, 7 runs (28 atoms, spin-polarised): from 13 s (36 k-points) to 85 s (126 k-points) on 4 vCPUs, summing to 3.9 min.", "r²SCAN+U single point, 10 runs (spin-polarised, light settings): from 10 s (28 atoms, 36 k-points) to 15 s (56 atoms, 16 k-points) on 16 vCPUs (AMD EPYC), summing to 2.3 min.", "r²SCAN+U relaxation (28 atoms, 36 k-points, spin-polarised, 6 steps): 25 s on 4 vCPUs (AMD EPYC 9R45).", "r²SCAN+U single point with band energies, 3 runs (28 atoms, 126 k-points, spin-polarised): from 56 s (bands at 7 k-points) to 1.8 min (bands at 26 k-points) on 4 vCPUs, summing to 4.2 min.", "Together these used 71 vCPU-minutes."]}}